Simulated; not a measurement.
{"formula": "ScInVCl6", "space_group": "P-31c", "property": "effective masses", "method": {"name": "r²SCAN+U+rVV10 without spin–orbit coupling or phonons, as the bare bands' conductivity masses, averaged over each edge's carriers at 300 K", "program": "The DFT code and BoltzTraP2 26.3.1"}, "notes": ["A carrier's mass is the harmonic mean over directions.", "The distance to the next band is the least at one k-point, among the states within 0.1 eV of the edge.", "Spin–orbit coupling on its heavy atoms can change the masses markedly.", "The moments are held in their order, which a real crystal may have lost at 300 K. Another order, even of nearly the same energy, can halve or double a heavy mass.", "These masses can depend strongly on the U, and with the same U two codes differed by a quarter in one of our tests. Real carriers in such a crystal may hop as small polarons, which are left out.", "The remaining notes are on the crystal's structure and ground state.", "In our tests on five chlorides and bromides, the gap in r²SCAN with a U was up to 1.5 eV too narrow.", "r²SCAN+U+rVV10 can choose the wrong magnetic order, or give one to a crystal that really has none."], "caution": "Some of these results are doubtful; see the notes after them.", "structure": {"cell": {"a": 6.419, "c": 13.891}, "sites": [["Sc", "2c", "1/3", "2/3", 0.25], ["In", "2b", 0, 0, 0], ["V", "2d", "2/3", "1/3", 0.25], ["Cl", "12i", 0.0001, 0.3663, 0.6472]], "relaxed_in": "r²SCAN+U+rVV10 (U = 1 eV on V)", "starting_structure": "a calculated one from the Alexandria database"}, "values": {"electron_mass_mₑ": 5.0, "electron_masses_by_direction_mₑ": {"in the ab plane": 6.1, "along c": 3.7}, "electron_density_of_states_mass_mₑ": 7.9, "effective_density_of_conduction_states_at_300_K_per_cm3": 5.6e+20, "conduction_bottom_at": "M", "distance_to_the_next_conduction_band_of_its_spin_eV": 0.01, "hole_mass_mₑ": 16, "hole_masses_by_direction_mₑ": {"in the ab plane": 12, "along c": 40}, "hole_density_of_states_mass_mₑ": 16, "effective_density_of_valence_states_at_300_K_per_cm3": 1.6e+21, "valence_top_at": "K", "distance_to_the_next_valence_band_of_its_spin_eV": 0.0}, "ground_state": {"method": "r²SCAN+U+rVV10", "program": "dft", "energy_above_hull_meV_per_atom": 21, "magnetic_order": "antiferromagnetic", "kind_of_order_is_decided_in_this_method": false}, "notes_on_the_results": {"notes": ["The remaining notes are on the crystal's structure and ground state.", "The magnetic order is undecided, since the lowest states are too close to rank with confidence.", "The gap depends on the order: in r²SCAN+U+rVV10 and on the same k-points, another state, with a net moment of 3.0 μB per formula unit, has a gap that is 0.15 eV narrower."], "on_the_method": {"known_error": "We have no test on magnets or on bands as narrow as its electrons' and holes', whose masses depend strongly on the functional and the U, and whose real carriers often hop as small polarons."}}, "run_times": {"this_property": ["r²SCAN+U+rVV10 single point with band energies, 6 runs (18 atoms, 108 k-points, spin-polarised): from 15 s (bands at 1 k-point) to 2.1 min (bands at 320 k-points) on 16 vCPUs (Intel Xeon), summing to 6.8 min.", "BoltzTraP2, band interpolation and Boltzmann transport (18 atoms, 18 bands, 201 irreducible k-points): 3 s on 4 vCPUs (AMD EPYC).", "Together these used 1.8 vCPU-hours."]}}